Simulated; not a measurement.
{"formula": "BaPbF6", "space_group": "R-3", "property": "point defect", "of": {"defect": "Pb on Ba's site"}, "method": {"name": "r²SCAN supercell at one k-point, searched from several starting structures in PBEsol, corrected for its size, and set against HSE06's band edges", "program": "VASP 6.6.1, with our DFT code for the band edges and the permittivity, and pydefect 0.10.1 for the correction"}, "notes": ["Charges from +2 to 0 were calculated, in a supercell of 64 atoms whose images lie 10.0 Å apart. There, at one mean-value k-point, away from Γ, VASP relaxed 13 defect structures with PBEsol, and then, with r²SCAN, the best at each charge that the defect held. A relaxation stops, often at its first step in the second functional, once it is predicted to gain under 4 meV more in the first or 8 meV in the second, and that gain is counted. One that runs out of steps may have up to 50 meV left. The size correction (after Kumagai and Oba) uses a static permittivity of 9.2 to 9.9 by axis.", "The remaining notes are on the crystal's structure and ground state.", "The gap of a halide in r²SCAN is typically 25 to 35% too narrow, by our tests."], "caution": "Some of these results are doubtful; see the notes after them.", "structure": {"cell": {"a": 7.449, "c": 7.517}, "sites": [["Ba", "3a", 0, 0, 0], ["Pb", "3b", 0, 0, 0.5], ["F", "18f", 0.059, 0.2379, 0.6768]], "relaxed_in": "r²SCAN", "starting_structure": "a calculated one from the Materials Cloud three-dimensional crystals database, as copied in the data set Massive Atomic Diversity"}, "values": {"host_band_gap_eV": 5.36, "stable_charges": [2, 0], "further_charges_may_be_stable": true, "transition_levels": [{"charges": "+2/0", "above_valence_band_eV": 1.58, "below_conduction_band_eV": 3.78}], "formation_energy_with_fermi_level_at_valence_band_top_eV": {"+2": -2.98, "+1": -1.12, "0": 0.19}, "formation_energy_with_fermi_level_in_mid_gap_eV": 0.19, "growth_for_these_energies": {"favours_the_defect": "most", "chemical_potentials_from_elements_at_0_K_eV": {"Pb": -4.7, "Ba": -9.91}, "in_equilibrium_with": ["solid PbF₃ from our own calculations"]}, "opposite_growth": {"chemical_potentials_from_elements_at_0_K_eV": {"Pb": -6.4, "Ba": -10.76}, "in_equilibrium_with": ["F₂ gas at 1000 K and 1 bar", "solid Ba₂PbF₈ (structure by analogy)"], "adds_to_formation_energy_eV": 0.85}, "capture_of_a_carrier": {"charge_before": 2, "captures": "electron", "zero_phonon_line_eV": 3.5, "relaxation_energy_eV": 1.72, "mean_phonon_energy_meV": 37, "huang_rhys_factor": 46.4, "classical_barrier_to_nonradiative_capture_eV": 0.46, "emission_peak_if_radiative_eV": 1.77, "emission_width_at_300_K_eV": 0.76}}, "ground_state": {"method": "r²SCAN", "program": "our DFT code", "energy_above_hull_meV_per_atom": 0, "magnetic_order": "none"}, "notes_on_the_results": {"notes": ["Aligned by the mean electrostatic potential, HSE06's valence-band top lies 0.98 eV below r²SCAN's, and its conduction-band bottom 0.37 eV above r²SCAN's, whose gap is 4.01 eV with the supercell's settings. These values leave out spin–orbit coupling, which widens the ground state's gap by 0.02 eV. Unless it is said below, a deep level stays put while those edges move, so its depth changes by that edge's shift.", "The level (+2/0) takes more than one electron at once (negative U), and there the charge +1 lies 0.28 eV higher.", "At a charge of +2, it has 8 F at 2.13 to 2.35 Å, where Ba had 12 F at 2.80 to 2.91 Å (of which 4 F are now 3.54 to 3.84 Å away), and lies 0.8 Å off the site, and 4 F atoms have moved 0.8 to 1.0 Å towards the defect's site. At a charge of 0, it has 11 F at 2.47 to 3.11 Å, where Ba had 12 F at 2.80 to 2.91 Å (of which 1 F is now 3.11 Å away), and lies 0.3 Å off the site.", "At a charge of +2 the defect can capture an electron from the conduction-band bottom, which frees 3.50 eV. The atoms then move, by 7.6 amu^½ Å in mass-weighted distance, and give 1.72 eV to phonons, so the emission peaks at 1.77 eV. Of that relaxation, 0.46 eV is the correction for the cell's size, mostly for the ions' polarisation beyond it. The motion and its forces are only those within the cell. By the forces that set off that motion, the phonons' mean energy is 37 meV, and so the Huang–Rhys factor is 46. That makes the band 0.60 eV wide at half its height in the cold, and 0.76 eV at 300 K. The two states' parabolas cross 0.46 eV up, which is the classical barrier to capture without light. Any error in HSE06's gap passes into these energies. This capture is at the level (+2/+1), 1.86 eV above the valence-band top and 3.50 eV below the conduction-band bottom. That isn't among the levels above, since the state at a charge of +1 misses being stable by 0.28 eV where it comes nearest. In that state, with one unpaired electron and 36% of the atoms' spin on one Pb, it has 8 F at 2.32 to 2.67 Å, where Ba had 12 F at 2.80 to 2.91 Å (of which 4 F are now 3.31 to 3.53 Å away), and lies 0.6 Å off the site. Stiff modes rule the phonons' mean energy, so the Huang–Rhys factor is a lower bound. The electron is taken from its band's edge, though by this method it first traps itself in this crystal, by 1.15 eV, which would lower the zero-phonon line by as much. In our tests in GaN, this method's emission peaks were 0.15 to 0.9 eV too low.", "No run was made at a negative charge, since the search stops where PBEsol shows no level of the defect's own for more electrons, so such a state isn't ruled out.", "F₂ is taken as no richer than at 1000 K and 1 bar, and all else is at 0 K. With the Fermi level less than 1.49 eV above the valence-band top its energy is below zero, so it would form until it had pushed the Fermi level back.", "By this method, the last hole at a charge of +2 is bound hardly more deeply, if at all, than one that traps itself in the perfect crystal, which gains 1.52 eV with its self-interaction avoided. So it may belong or pass to the host, and that charge may not be stable. Only the nearest neighbours are listed, so longer bonds may be left out. In such a compound of Pb, HSE06's gap may be too wide as well as too narrow, and the levels' depths err with it. The edges' error also passes into the formation energies of charged states, and of those with a shallow or localised carrier."], "on_the_method": {"known_error": "This sort of defect wasn't checked systematically, but donors' levels deeper than 0.1 eV were 0.4 eV from measured ones on average, and anion vacancies' 0.6 eV; formation energies were 0.5 eV off for Schottky and Frenkel pairs, nearly all in halides, and a like calculation of neutral oxygen vacancies was 0.8 eV off."}}, "run_times": {"this_property": ["Our DFT code, r²SCAN single point (8 atoms, 81 k-points): 6 s on 4 vCPUs (AMD EPYC).", "Our DFT code, HSE06 single point with band energies (8 atoms, 54 k-points, bands at 2 k-points): 19 s on 16 vCPUs (AMD EPYC).", "Our DFT code, r²SCAN single point with band energies (8 atoms, 160 k-points, bands at 4 k-points): 8 s on 4 vCPUs (AMD EPYC).", "Our DFT code, r²SCAN DFPT Γ-point phonons, permittivity and Born charges with their ground state (8 atoms, 81 k-points, further k-points of its own for the field's response): 16 s on 16 vCPUs (AMD EPYC).", "pydefect, finite-size charge corrections, 11 runs: 2 to 3 s each on 4 vCPUs (Intel Xeon), summing to 24 s.", "Its runs, timed or not, include those on the perfect crystal, and any on an element, but not those behind its hull of competing phases."]}}